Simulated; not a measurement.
{"formula": "C8H12N12", "space_group": "P2_1/c", "property": "band gap under pressure", "method": {"name": "r²SCAN+rVV10, from cells of slightly less and more volume with the shape and atoms relaxed, at 0 K", "program": "dft", "known_error": "In our tests of r²SCAN on nine mostly stiff crystals without moments, the gap's dE/d ln V was on average 1.0 eV from the measured one and its dE/dP 7 meV per GPa, though a soft crystal's error per GPa can be many times that."}, "notes": ["Its molecules, chains or layers are only weakly bound to one another, so the modulus, and any slope per GPa, is rough.", "The remaining notes are on the crystal's structure and ground state.", "In a crystal of molecules, the gap in r²SCAN+rVV10 was typically 35 to 45% narrower than by G₀W₀ in our tests."], "caution": "Some of these results are doubtful; see the notes after them.", "structure": {"cell": {"a": 8.57, "b": 7.904, "c": 9.912, "beta": 115.56}, "sites": [["C", "4e", 0.0546, 0.1762, 0.428], ["C", "4e", 0.3, 0.6172, 0.7449], ["C", "4e", 0.3235, 0.7312, 0.8718], ["C", "4e", 0.4514, 0.5282, 0.7438], ["H", "4e", 0.2402, 0.6903, 0.9237], ["H", "4e", 0.2849, 0.6396, 0.3322], ["H", "4e", 0.4127, 0.0544, 0.1468], ["H", "4e", 0.4576, 0.7316, 0.955], ["H", "4e", 0.4535, 0.1201, 0.7573], ["H", "4e", 0.5163, 0.0438, 0.3474], ["N", "4e", 0.0137, 0.6725, 0.6335], ["N", "4e", 0.0352, 0.5716, 0.0208], ["N", "4e", 0.0944, 0.0964, 0.8231], ["N", "4e", 0.1546, 0.5883, 0.6314], ["N", "4e", 0.2061, 0.1596, 0.4217], ["N", "4e", 0.226, 0.2001, 0.8568]], "relaxed_in": "r²SCAN+rVV10", "starting_structure": "a measured one from the Crystallography Open Database"}, "values": {"gap_slope_with_pressure_meV_per_GPa": 10.0, "gap_slope_with_log_volume_eV": -0.14, "least_direct_gap_slope_with_log_volume_eV": -0.23, "hydrostatic_bulk_modulus_GPa": 14.3}, "ground_state": {"method": "r²SCAN+rVV10", "program": "dft", "energy_above_hull_meV_per_atom": 395, "band_gap_eV": 2.16, "magnetic_order": "none"}, "notes_on_the_results": {"notes": ["With 2% less and more volume (steps of 0.02 in ln V), and the shape and atoms relaxed, the pressure changes by +0.31 and −0.26 GPa, which is a bulk modulus of 14.3 GPa. Each 1% of volume changes a by 0.13%, b by 0.39% and c by 0.41%, and the angles too.", "The r²SCAN+rVV10 gap changes by +3 meV when squeezed and by −3 meV when stretched, so dE/d ln V is −0.14 eV and dE/dP is 10.0 meV per GPa.", "The least direct gap changes by +5 meV when squeezed and by −4 meV when stretched, so its dE/d ln V is −0.23 eV and its dE/dP is 16.3 meV per GPa.", "A slope of under 1 eV in the volume is within the method's error, so even its sign is unsure.", "The remaining notes are on the crystal's structure and ground state.", "Its volume ends 5% smaller than in the measured structure from which it began. The calculation leaves out thermal and zero-point expansion."]}, "run_times": {"this_property": ["r²SCAN+rVV10 relaxation in a fixed cell, 9 runs (64 atoms, 72 k-points): from 15 s (1 step) to 2.3 min (12 steps) on 16 vCPUs, summing to 10 min.", "r²SCAN+rVV10 single point with band energies, 3 runs (64 atoms, 16 k-points, bands at 48 k-points): 29 to 48 s each on 16 vCPUs (Intel Xeon), summing to 1.9 min.", "Together these used 3.3 vCPU-hours."]}}